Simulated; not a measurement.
{"formula": "Cs2AgPdO4", "space_group": "Amm2", "property": "orbital make-up of the electronic states", "method": {"name": "r²SCAN, with Löwdin's projections of the states", "program": "our DFT code", "known_error": "In our tests on 61 crystals, our DFT code and VASP agreed within 0.05 eV on a centre and 1 point on a share nine times in ten, but another choice of orbitals often changes a share by 10 to 60% of itself, and typically moves a centre by 0.1 eV, or by 0.3 for an early metal's d and 0.7 for a metal's p."}, "notes": ["Our DFT code projects the states on free atoms' orbitals, made orthogonal by Löwdin's method, and our own script averages over energy, so counts and shares are approximate.", "A shell's centre is the mean energy of the middle 80% of its filled states, over all its element's atoms, and its marks are the means around their 10% and 90% points. Its count includes its share of the bonds, so a formally empty shell has one too.", "What a shell has below the lowest energy that is counted, as in the 2s bands of N, O and F, is left out, so its count can be short.", "Energies are from the valence-band top, and states are counted down to −12 eV, or −17 for Cs 5p. A shell may have gaps between its marks, so its centre is a mean and needn't be a level. Weight in a distant band can pull a mark far out, and the centre too.", "The shares of the highest filled and the lowest empty state are means over any states that are degenerate with them. Those within 0.3 eV can differ, since a flatter band nearby can outweigh that state.", "The rest of the states lies in shells that aren't named, such as most elements' outer s, or in no orbital, as between the atoms. Most metals' empty p shells aren't projected on, so their neighbours' counts and shares take in part of that weight.", "The empty d shell of Cs isn't projected on, so the other atoms' shares take in part of that weight.", "These states are calculated without spin–orbit coupling, which would split Cs 5p.", "The remaining notes are on the crystal's structure and ground state.", "r²SCAN can choose the wrong magnetic order, or give one to a crystal that really has none."], "caution": "The crystal's structure or ground state is in some doubt; see the notes after the results.", "structure": {"cell": {"a": 5.941, "b": 5.15, "c": 12.626}, "sites": [["Cs", "2a", 0, 0, 0], ["Cs", "2b", 0.5, 0, 0.3851], ["Ag", "2a", 0, 0, 0.6948], ["Pd", "2b", 0.5, 0, 0.6903], ["O", "4c", 0.2465, 0, 0.5881], ["O", "4c", 0.2556, 0, 0.7971]], "relaxed_in": "r²SCAN", "starting_structure": "a calculated one from the Open Quantum Materials Database"}, "values": {"filled_shells": {"Cs 5p": {"electrons_per_atom": 5.9, "centre_eV": -7.77, "lower_mark_eV": -8.1, "upper_mark_eV": -6.9}, "Ag 4d": {"electrons_per_atom": 9.0, "centre_eV": -4.91, "lower_mark_eV": -6.4, "upper_mark_eV": -2.3}, "Pd 4d": {"electrons_per_atom": 8.2, "centre_eV": -2.73, "lower_mark_eV": -5.5, "upper_mark_eV": -0.5}, "O 2p": {"electrons_per_atom": 5.0, "centre_eV": -2.74, "lower_mark_eV": -5.9, "upper_mark_eV": -0.7}}, "shares_within_0.3_eV_of_the_valence_band_top_percent": {"O 2p": 62, "Pd 4d": 31, "Ag 4d": 3, "the rest": 4}, "shares_within_0.3_eV_of_the_conduction_band_bottom_percent": {"O 2p": 54, "Pd 4d": 39, "Ag 4d": 3, "the rest": 4}, "shares_of_the_highest_filled_state_percent": {"O 2p": 64, "Pd 4d": 29, "Ag 4d": 4, "the rest": 3}, "shares_of_the_lowest_empty_state_percent": {"O 2p": 51, "Pd 4d": 40, "Ag 4d": 3, "the rest": 6}, "other_spins_edge_below_the_valence_band_top_eV": 0.13, "other_spins_edge_above_the_conduction_band_bottom_eV": 0.7, "top_and_bottom_have_opposite_spins": false}, "ground_state": {"method": "r²SCAN", "program": "our DFT code", "energy_above_hull_meV_per_atom": 42, "magnetic_order": "ferromagnetic", "kind_of_order_is_decided_in_this_method": false}, "notes_on_the_results": {"notes": ["The highest energy at which Cs 5p holds most of the states is −7.39 eV, and the next band begins 0.75 eV above that.", "The remaining notes are on the crystal's structure and ground state.", "The magnetic order is undecided, since the lowest states are too close to rank with confidence.", "The gap depends on the order: in r²SCAN and on the same k-points, another state, with opposed spins and no net moment, has a gap that is 0.09 eV wider.", "A distortion to a lower symmetry shifts atoms by up to 0.07 Å, which is averaged out in the structure that is given.", "Without a U, the gap in r²SCAN of a compound with moments on an open d shell can be several times too narrow."]}, "run_times": {"this_property": ["Our DFT code, r²SCAN single point with density of states (32 atoms, 108 k-points, 432-point k-mesh for the density of states, spin-polarised): 9.5 min on 16 vCPUs (AMD EPYC)."]}}